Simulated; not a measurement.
{"formula": "PtAu5", "space_group": "Cmmm", "property": "relaxed structure and formation energy", "method": {"name": "r²SCAN", "program": "dft", "known_error": "On alloys and other crystals with few anions or none in our tests, it missed measured formation enthalpies by 0.05 eV per atom and volumes by 1.5% on average. Its competing phases and elements may have used any of our builds. Put on one zero, their energies agreed within 0.13 meV per atom in nine of ten, but about one magnetic run in fifty ended in another state."}, "notes": ["A learned potential took the relaxation's first steps, and DFT finished it. No distortion of lower symmetry was looked for, except any that an order of spins or orbitals brings, so the crystal may be unstable against one.", "The values with spin–orbit coupling rest on a further run, with no atom moved. All the others leave it out.", "The hull is built from a list of measured and predicted phases of these elements, in the same method. Most of those were relaxed by a learned potential and then loosely by DFT, which in a few left the potential's cell as it was.", "In our tests the cohesive energies of 22 transition metals missed by 0.4 eV per atom on average, and a compound carries its elements' errors in proportion.", "The states at the Fermi level are averaged over about 0.1 eV.", "A label such as Au1 counts that element's sites, in the structure's order.", "The formation energy is relative to fcc Pt and fcc Au."], "structure": {"cell": {"a": 4.893, "b": 8.666, "c": 4.884}, "sites": [["Pt", "2a", 0, 0, 0], ["Au", "2c", 0.5, 0, 0.5], ["Au", "4i", 0, 0.3328, 0], ["Au", "4j", 0, 0.1645, 0.5]], "relaxed_in": "r²SCAN", "before_relaxation": {"source": "a calculated one from the Alexandria database", "space_group": "Cmmm", "cell": {"a": 4.953, "b": 8.799, "c": 4.896}, "sites": [["Pt", "2a", 0, 0, 0], ["Au", "2c", 0.5, 0, 0.5], ["Au", "4i", 0, 0.3328, 0], ["Au", "4j", 0, 0.1642, 0.5]]}}, "values": {"formation_energy_eV_per_atom": 0.03, "energy_above_hull_meV_per_atom": 30, "cohesive_energy_eV_per_atom": 3.77, "band_gap_eV": 0.0, "states_at_fermi_level_per_eV_per_atom": 0.3, "unenhanced_sommerfeld_coefficient_mJ_per_K2_per_mol_of_atoms": 0.72, "density_g_per_cm3": 18.92, "volume_Å3_per_atom": 17.26, "magnetic_order": "none", "formation_energy_with_spin_orbit_eV_per_atom": 0.03, "band_gap_with_spin_orbit_eV": 0.0, "states_at_fermi_level_with_spin_orbit_per_eV_per_atom": 0.33, "dimensions_of_bonding": 3, "is_polar": false, "nearest_neighbours_Å": {"Au–Au": 2.83, "Pt–Au": 2.83}, "neighbours": {"Pt": "10 Au (4 at 2.83, 4 at 2.84 and 2 at 2.88 Å)", "Au1": "10 Au (4 at 2.83, 4 at 2.84 and 2 at 2.91 Å)", "Au2": "7 Au (6 at 2.84 and 1 at 2.90 Å) and 3 Pt (2 at 2.84 and 1 at 2.88 Å)", "Au3": "2 Pt at 2.83 Å and 8 Au at 2.83 to 2.91 Å"}, "lowest_mixture_of_other_formulas": [{"formula": "Au", "share_of_atoms": 0.833}, {"formula": "Pt", "share_of_atoms": 0.167}], "energy_above_that_mixture_meV_per_atom": 30}, "notes_on_the_results": {"notes": ["Another structure of this formula, one from Alexandria in space group Cmmm too but with its atoms arranged differently, lies 16 meV per atom below the crystal. That structure has a formation energy of 0.013 eV per atom and 17.1 Å³ per atom, and is listed with 6 atoms in its primitive cell. On its own mesh of k-points, that structure's gap is zero in r²SCAN.", "No lower state came from starting with parallel or opposed spins."]}, "run_times": {"relaxation_and_ground_state": ["The learned potential PET-MAD, first guess at the structure, which DFT may not use (6 atoms): 13 s on 4 vCPUs (Intel Xeon).", "r²SCAN single point, 9 runs: from 4 s (6 atoms, 288 k-points, light settings) to 44 s (12 atoms, 144 k-points, spin-polarised, light settings) on 4 vCPUs, summing to 2.9 min.", "r²SCAN single point, 2 runs (12 atoms, spin-polarised, light settings): 9 s (150 k-points) and 22 s (144 k-points) on 16 vCPUs.", "r²SCAN relaxation, 2 runs (6 atoms): 9 s (448 k-points, 5 steps) and 14 s (800 k-points, 4 steps) on 16 vCPUs.", "r²SCAN single point with band energies (6 atoms, 448 k-points, bands at 335 k-points): 7 s on 16 vCPUs (AMD EPYC).", "r²SCAN single point with density of states (6 atoms, 216 k-points, 1,728-point k-mesh for the density of states): 14 s on 4 vCPUs (AMD EPYC).", "r²SCAN+SOC single point with density of states (6 atoms, 216 k-points, 1,728-point k-mesh for the density of states): 17 s on 16 vCPUs (AMD EPYC).", "Together these used 34 vCPU-minutes."]}}